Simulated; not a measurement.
{"formula": "SrMn3Al9", "space_group": "C2/m", "property": "plasma frequency and Fermi velocity", "method": {"name": "r²SCAN", "program": "The DFT code and BoltzTraP2 26.3.1", "known_error": "In our tests on 28 metals, its plasma frequencies missed the measured ones by 13% in the median and were mostly too high, most of all in the magnets Fe and FeSn, at 1.7 and 2.6 times the measured."}, "notes": ["BoltzTraP2 interpolated the bands from 2631 irreducible k-points. The sums over the Fermi surface are at 300 K, without spin–orbit coupling. The plasma frequency is Drude's, unscreened. All electrons are taken to have one mean free path λ, which isn't calculated. Correlations that make electrons heavier are left out.", "These are the figures of the magnetic order that is given, and can change much with that order.", "The remaining notes are on the crystal's structure and ground state.", "r²SCAN can give a metal moments that are too large, or that the real one lacks, and can choose the wrong order."], "values": {"plasma_frequency_eV": 2.53, "rms_fermi_velocity_1e5_m_per_s": 3.26, "resistivity_times_mean_free_path_1e-16_ohm_m2": 27.1, "lowest_plasma_frequency_eV": 2.49, "highest_plasma_frequency_eV": 2.59, "resistivity_times_mean_free_path_along_best_axis_1e-16_ohm_m2": 25.6, "resistivity_times_mean_free_path_along_worst_axis_1e-16_ohm_m2": 29.3}, "structure": {"cell": {"a": 5.184, "b": 13.022, "c": 6.872, "beta": 111.46}, "sites": [["Sr", "2a", 0, 0, 0], ["Mn", "2d", 0, 0.5, 0.5], ["Mn", "4e", 0.25, 0.25, 0], ["Al", "2c", 0, 0, 0.5], ["Al", "8j", 0.1019, 0.3834, 0.2237], ["Al", "8j", 0.1789, 0.1768, 0.3456]], "relaxed_in": "r²SCAN", "starting_structure": "a calculated one, made by putting other elements into a structure from the Materials Project or the Crystallography Open Database and relaxing it with the learned potential PET-OMat"}, "ground_state": {"method": "r²SCAN", "program": "dft", "energy_above_hull_meV_per_atom": 31, "magnetic_order": "antiferromagnetic"}, "notes_on_the_results": {"notes": ["The plasma frequency is 2.59 eV at 10° from a, 2.51 at 10° from the normal to the ab plane and 2.49 along b, with a root mean square of 2.53. On their own k-mesh, these sums have 0.38 states per eV and atom at the Fermi level.", "The resistivity times λ is 25.6 × 10⁻¹⁶ Ω m² at 6° from a, 26.6 at 6° from the normal to the ab plane and 29.3 along b, with a harmonic mean of 27.1.", "The remaining notes are on the crystal's structure and ground state.", "Against the structure on which the magnetic orders were first compared, the lowest one's relaxation shifts atoms by up to 0.04 Å."]}, "run_times": {"this_property": ["r²SCAN single point with band energies, 16 runs (26 atoms, 240 k-points, spin-polarised): from 46 s (bands at 55 k-points) to 1.7 min (bands at 438 k-points) on 16 vCPUs (AMD EPYC), summing to 22 min.", "BoltzTraP2, band interpolation and Boltzmann transport, 5 runs (26 atoms, 16 bands): from 3 s (55 irreducible k-points) to 39 s (2,631 irreducible k-points) on 4 vCPUs (Intel Xeon), summing to 56 s.", "Together these used 5.9 vCPU-hours."]}}